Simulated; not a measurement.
{"formula": "HgFeCl2", "space_group": "C2/m", "property": "refractive index and optical absorption", "method": {"name": "r²SCAN+U+rVV10 by independent particles, moved to HSE06's gap, without excitons, local fields, phonons or spin–orbit coupling", "program": "dft", "known_error": "We have no test on magnets, and in our tests on 54 other crystals with direct gaps over 1.2 eV, it missed the refractive index measured below the gap by 3% on average."}, "notes": ["In a magnet one shift for all transitions is crude, and those within an ion's own shell, which colour many such crystals, are missing. Local fields would lower the index and the absorption most for light polarised perpendicular to its layers. In our tests on four layered semiconductors, that index less the one within the layers was 0.2 to 0.6 too high, so a large birefringence may be half the real one, and a small one many times too small or of the wrong sign. If p, d or f levels of Hg form a band edge, spin–orbit coupling mixes them, which can brighten a weak or forbidden transition, though not one that parity forbids, and can shrink the spread between polarisations.", "The onsets share the error of HSE06's gap. In our tests on 44 magnetic insulators of 3d metals, HSE06 missed the measured gap, mostly an edge of absorption, by 0.7 eV on average, and was usually too wide.", "The remaining notes are on the crystal's structure and ground state.", "In our tests on five chlorides and bromides, the gap in r²SCAN with a U was up to 1.5 eV too narrow.", "r²SCAN+U+rVV10 can choose the wrong magnetic order, or give one to a crystal that really has none."], "caution": "Some of these results are doubtful; see the notes after them.", "values": {"refractive_index_at_long_wavelengths": 2.3, "electronic_permittivity": 5.28, "refractive_index_at_589_nm": 2.57, "refractive_index_at_589_nm_by_polarisation": {"nearly perpendicular to the ab plane": 2.12, "at 3° from a": 2.71, "along b": 2.83}, "birefringence_at_long_wavelengths": 0.364, "birefringence_at_589_nm": 0.71, "abbe_number": null, "onset_of_direct_absorption_at_1_per_μm_eV": 1.93, "onset_above_band_gap_eV": 1.12, "onset_of_direct_absorption_at_10_per_μm_eV": 2.62, "direct_absorption_at_589_nm_per_μm": 0.79, "efficiency_of_an_ideal_solar_cell_0.5_μm_thick_by_direct_absorption_percent": 8.3}, "structure": {"cell": {"a": 6.204, "b": 3.506, "c": 9.25, "beta": 102.73}, "sites": [["Hg", "2a", 0, 0, 0], ["Fe", "2d", 0, 0.5, 0.5], ["Cl", "4i", 0.2165, 0, 0.6551]], "relaxed_in": "r²SCAN+U+rVV10 (U = 2.5 eV on Fe)", "starting_structure": "a calculated one from the Alexandria database"}, "ground_state": {"method": "r²SCAN+U+rVV10", "program": "dft", "energy_above_hull_meV_per_atom": 60, "magnetic_order": "antiferromagnetic", "kind_of_order_is_decided_in_this_method": false}, "notes_on_the_results": {"notes": ["Every transition is moved up by 0.30 eV, which makes the least direct gap 1.43 eV, as in HSE06. The band gap in HSE06 is 0.81 eV, and without phonons nothing is absorbed between the two.", "The transition across r²SCAN+U+rVV10's least direct gap is weak: its Kane energy 2|p|²/m is 0.04 eV, as a mean over polarisations. The first transition at that point whose mean Kane energy is 1 eV or more lies 1.48 eV higher.", "Direct absorption that is under 1 per μm, but can still matter in a thick piece, begins at the least direct gap of 1.43 eV.", "Some polarisation reaches 1 per μm at 1.62 eV, and at 2.30 eV all of them do, a spread of 0.68 eV. The first polarisation lies nearly perpendicular to the ab plane and the last along b, 90° apart. In between, the strongest absorption falls back to 1.0 per μm, at 1.82 eV.", "Up to 8 eV, the mean ε₂, smoothed by 0.1 eV, has peaks of 6.4 at 3.1 eV and 4.6 at 6.9 eV.", "Light of 589 nm lies above the direct gap, so the index there is the real part of a complex one, which we haven't tested and which can change fast with the wavelength. The mean index rises by 0.4492 from 656 to 486 nm, for an Abbe number of 3.5, which doesn't count, since the crystal absorbs at or near those wavelengths.", "Sunlight (AM1.5G) offers 53.7 mA/cm² above the band gap of 0.81 eV, of which a film 500 nm thick on a mirror, with no reflection at its front, absorbs 18.1 by direct transitions. With only the radiative loss of a perfect absorber with that gap, a film's efficiency would be 8.3%. With so indirect a gap a real film also absorbs with a phonon's help, as silicon does, and could be far more efficient.", "The remaining notes are on the crystal's structure and ground state.", "The crystal's structure is within 0.1 Å of space group R-3m.", "The magnetic order is undecided, since the lowest states are too close to rank with confidence."]}, "run_times": {"this_property": ["HSE06 single point with band energies, 2 runs (8 atoms, 36 k-points, bands at 8 k-points, spin-polarised): 27 to 35 s each on 16 vCPUs (Intel Xeon).", "PBEsol+U single point, 2 runs (8 atoms, 16 k-points, spin-polarised): 8 to 11 s each on 4 vCPUs (Intel Xeon).", "PBEsol+U search for the lowest filling of the orbitals (8 atoms, 16 k-points, spin-polarised, light settings): 28 s on 4 vCPUs (Intel Xeon).", "r²SCAN+U+rVV10 single point with independent-particle optics (8 atoms, 216 k-points, 97 bands, k·p interpolation between the k-points, spin-polarised): 51 s on 16 vCPUs (Intel Xeon).", "r²SCAN+U+rVV10 single point with independent-particle optics (8 atoms, 216 k-points, 1 k-point for the optics, 23 empty bands, spin-polarised): 41 s on 16 vCPUs (Intel Xeon).", "Together these used 44 vCPU-minutes."]}}